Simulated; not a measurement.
{"formula": "WMo3Te2S6", "space_group": "P-6m2", "property": "Seebeck coefficient against doping and temperature", "of": {"carriers": "electrons"}, "method": {"name": "Boltzmann equation at a constant relaxation time, on HSE06's bands with spin–orbit coupling, as our own script fitted them to its levels and r²SCAN's", "program": "The DFT code and BoltzTraP2 26.3.1", "known_error": "In our tests on five undoped semimetals at 300 K, it had the wrong sign in two, and missed the measured coefficients by 8 to 79 μV/K, while it gave another, Fe₂VAl, a false gap of about 1 eV. In later tests with the DFT code on ScAs and WSi₂, whose bands overlap by over 1 eV, it had the right signs, and missed their small coefficients by up to 7 μV/K. In our tests on 16 doped crystals with gaps under 1 eV in r²SCAN, it missed 66 measured coefficients by 20 μV/K in the median, and nine in ten by under 70."}, "notes": ["BoltzTraP2 interpolated the bands from 142 k-points that symmetry leaves distinct, and misses further points near the edges by about 19 meV.", "Each mass is that of one parabolic band with as many electrons and the same conductivity or Seebeck coefficient. Those are of the electrons alone, and count the undoped crystal's own among them.", "While one sign of carrier conducts, the coefficient depends on how the relaxation time changes with energy, and not on its length. The second set of values has scattering in proportion to the density of states, which in doped crystals missed measurements by more, nearly always falling short, and sometimes had the wrong sign. Among undoped semimetals it had the measured sign in CoSi, NbP, NbAs, TaAs and ScAs, but on r²SCAN's bands not in Fe₂VAl.", "Doping only moves the Fermi level in the static crystal's bands, which is crude at 10²¹ per cm³. Phonon drag and polarons are left out, and whether the crystal can be so doped or so heated isn't calculated."], "caution": "Some of these results are doubtful; see the notes after them.", "structure": {"cell": {"a": 3.254, "c": 25.834}, "sites": [["W", "1a", 0, 0, 0], ["Mo", "1b", 0, 0, 0.5], ["Mo", "2h", "1/3", "2/3", 0.2387], ["Te", "2h", "1/3", "2/3", 0.4259], ["S", "2g", 0, 0, 0.1795], ["S", "2g", 0, 0, 0.2979], ["S", "2h", "1/3", "2/3", 0.0594]], "relaxed_in": "r²SCAN+rVV10", "starting_structure": "a calculated one from the Alexandria database"}, "values": {"seebeck_coefficient_microvolt_per_K": null}, "ground_state": {"method": "r²SCAN+rVV10", "program": "dft", "energy_above_hull_meV_per_atom": 63, "magnetic_order": "none"}, "notes_on_the_results": {"notes": ["The interpolation misses further points near the edges by about 19 meV, which is more than our check allows. So the figures are only a guide, and aren't counted as this crystal's values.", "The bands are r²SCAN's, corrected by a fit to HSE06's own levels at 35 k-points. Near the edges the fit misses a point that is left out of it by about 8 meV, on average.", "The bands have an overlap of 0.13 eV, against an overlap of 0.06 eV in r²SCAN with spin–orbit coupling. A narrow gap or an overlap can change much with the method, and these results with it. HSE06 was made self-consistent on a thin k-mesh, which can widen a narrow gap by about 0.05 eV.", "Within 0.3 eV of their bottom, the conduction bands have minima at H (2 valleys, in one spin–orbit branch), at K (2 valleys, in one spin–orbit branch), at K (2 valleys, in one spin–orbit branch, 0.02 eV higher) and at H (2 valleys, in one spin–orbit branch, 0.02 eV higher). Valleys with a barrier of under 15 meV between them count as one. Where the coupling parts the spins, a valley that is named for a point may lie beside it.", "If the real crystal has a gap, even HSE06 may leave it too narrow or closed, since the structure was relaxed without one, which can move the bonds that set it.", "The undoped crystal's own electrons and holes change the coefficient by 10 μV/K or more up to 10²⁰ per cm³ at 300 K, up to 10²⁰ at 600 K and up to 10²⁰ at 900 K, and the second set's often at heavier doping and lower temperature too. Those values, of which some even have their sign reversed, hang on the overlap, and on giving electrons and holes the same relaxation time.", "The undoped values hang on the overlap, and the coefficient above all on the assumption that electrons and holes have the same relaxation time. At 300 and 600 K the two sets disagree even in its sign, so the bands alone don't settle it.", "The values without an axis are for grains of all orientations side by side. It can conduct under 5% as well along c as it does at best, so the coefficient there is of little use, and a few carriers of the other sign can set it.", "The highest power factor is sought among the dopings of 10¹⁷ to 10²¹ per cm³ that give the coefficient the carriers' own sign, and leave the Fermi level within 0.5 eV of the overlap. At 900 K it is still rising at one of those limits. At 300, 600 and 900 K its coefficient is under 100 μV/K in size, so the carriers' own conduction of heat would leave a poor thermoelectric.", "The remaining notes are on the crystal's structure and ground state.", "The ground state's bands, in r²SCAN+rVV10, touch or overlap only slightly, and that functional can close a real gap."]}, "run_times": {"this_property": ["r²SCAN single point, 3 runs (12 atoms): from 7 s (49 k-points) to 40 s (450 k-points) on 4 vCPUs (Intel Xeon), summing to 76 s.", "r²SCAN single point with band energies, 2 runs (12 atoms, 288 k-points): 11 s (bands at 106 k-points) and 45 s (bands at 304 k-points) on 16 vCPUs.", "r²SCAN single point with band energies, 2 runs (12 atoms, 288 k-points): 32 s (bands at 8 k-points) and 54 s (bands at 49 k-points) on 4 vCPUs (Intel Xeon).", "r²SCAN+SOC single point with band energies, 6 runs (12 atoms, 338 k-points): from 20 s (bands at 5 k-points) to 78 s (bands at 14 k-points) on 16 vCPUs, summing to 5.2 min.", "Gaussian-process model of a hybrid's correction to the bands, 3 runs: 1 s each on 4 vCPUs (Intel Xeon), summing to 3 s.", "HSE06+SOC single point with band energies, 2 runs (12 atoms, 25 k-points, light settings): 7.0 min (bands at 12 k-points) and 8.2 min (bands at 18 k-points) on 16 vCPUs (Intel Xeon).", "BoltzTraP2, band interpolation and Boltzmann transport (12 atoms, 18 bands, 142 irreducible k-points): 5 s on 4 vCPUs (Intel Xeon).", "BoltzTraP2, band interpolation and search for valleys (12 atoms, 18 bands, 142 irreducible k-points): 4 s on 4 vCPUs (Intel Xeon).", "Together these used 5.9 vCPU-hours."]}}